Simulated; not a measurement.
{"property": "capture of carriers at a defect's level", "host": "germanium", "formula": "Ge", "space_group": "Fd-3m", "defect": "Bi on a site of Ge next to a vacancy of Ge", "symbol": "Bi_Ge–v_Ge", "level": "(-1/-2)", "series": ["Capture at the levels of Bi_Ge–v_Ge in germanium", "Capture at the (-1/-2) level of Bi_Ge in germanium, alone and with a neighbouring defect", "Capture at the (-1/-2) level of v_Ge in germanium, alone and with a neighbouring defect"], "method": "Every value is calculated by DFT, and not measured, in our plane-wave PAW DFT code. Each is under its method's name: the screened hybrid HSE06; DD-r²SCAN, which is r²SCAN with a share of 1/ε∞ = 0.065 of unscreened exact exchange; the middle-range hybrid HISS; or plain r²SCAN, whose gap is too narrow. The cell has 216 sites, on the measured lattice (at 298 K, doi:10.1107/S0021889875010965), with a shifted 2×2×2 k-mesh and smooth cutoffs centred on 360 eV (HSE06 and HISS) and 390 eV (DD-r²SCAN and r²SCAN). The defect's runs and the band edges take large frozen cores for Ge. Each charge's start came from a search of many sites, shapes and spins in r²SCAN and HSE06, on an earlier build. HSE06 relaxed those starts. To find two states that a downhill path joins, one charge's structure is then given the other charge and relaxed. Each method relaxed both states at those spins, and followed each along the line through the minima, with closed shells kept unpolarised. Lower electronic states were searched for at both minima's structures, and not at the other points. The points take a looser SCF tolerance than the default, which moved a test's energy by under 0.2 meV. Where the carrier leaves its orbital on the defect, the difference of the two curves is extended as a straight line. Levels have Kumagai and Oba's correction (Phys. Rev. B 89, 195205), and count from that method's own band edges. Cross-sections follow Alkauskas, Yan and Van de Walle (Phys. Rev. B 90, 075202), on each method's anharmonic curves. All take HSE06's electron–phonon coupling with the bands within 26 meV of the edge, uncorrected for the cell's charge, and a point charge's Sommerfeld factor at HSE06's harmonic mean mass. That analysis is by our own code. There is no spin–orbit coupling, dispersion term, vibrational entropy or narrowing of the gap by vibrations.", "lab_check": {"result": "This kind missed most of the marks that were set before it was compared with measurements. Only its levels passed. The figures are HSE06's, mostly for Si, Ge and GaN, and no gate oxide or silicon nitride was checked.", "levels": "Passed in HSE06 and DD-r²SCAN, and missed in the other two. 55 of 57 were found, and missed by 0.13 eV on average (10% of the gap), and by up to 0.67. DD-r²SCAN's missed by 0.13, HISS's by 0.18 and r²SCAN's by 0.28. Differences within a host missed by 0.14 eV, which is 90% of their mean size, though those over 0.2 eV had the right sign in 93% of pairs. The only three in oxides (Ga₂O₃ and ZnO) were all about 0.4 eV too shallow (34 to 71% of their depth). HSE06's gaps of GaN and AlN are 8% too narrow, and the other hybrids' 5 to 16% too wide. Oxides' gaps may be further off.", "relaxation_energies": "Missed. 20 were too large by 0.17 eV on average (53% of the measured mean), as an offset and not a factor, and the other hybrids' were larger still. In GaN about 0.07 eV of that comes from how the measured ones are defined. Changes within a host were good to 28%, and those over 0.1 eV had the right sign in 96% of pairs. Ten phonon energies were 37% too low, largely as they leave out the ions beyond the cell.", "light": "Missed. All 16 energies were too low, by 0.45 eV on average (17%; DD-r²SCAN's missed by 12% and HISS's by 11%) and by up to 1.3 in ZnO, though changes over 0.2 eV within a host all had the right sign. Ten widths in GaN were within 11% on average, but their order was unreliable.", "cross_sections": "Missed badly. 30 of 44 got a value. The 16 that release under three times their relaxation energy were off by a median factor of 10, and by up to 10⁵. The other 14 were off by a median factor of about 6,000, and by up to 10¹⁰ or more, nearly all too low, as were all 7 at attractive centres.", "barriers": "Missed. The cross-sections' own had a value for only 11, which missed by 0.02 eV on average, or as much as their size. Of the 16 classical barriers on the curves, 8 were under 0.1 eV, and the rest were 0.12 to 2.3 eV. So a high barrier or a small cross-section here doesn't show that the real capture is slow."}, "known_error": "A random sample, of 69 levels of 25 defects, was repeated in HSE06 in a cell about twice as large, at one k-point. In gaps over 2 eV the levels moved by 0.3% of the gap on average, the relaxation energies by 1.5% of their mean and the barriers by 5% of theirs. In narrower gaps those were 1.3%, 7% and 27%, the last mostly in a few cases. Cross-sections typically moved under twofold, but at worst by over 10⁵ (in Ge). By the later, fuller set of those repeats, about one in nine distances between the minima, and one in seven Huang–Rhys factors, moved by 10% or more. Searching 26 crossings in all coordinates changed their barriers by about 20% of their mean, and lowered 5 by over 0.1 eV. In a small cell, VASP's HSE06 repeated 172 sums of the two relaxation energies to 0.3% of their mean in the wider gaps, and to 0.5% in the narrower. In one more it ended in another electronic state, and was 55% higher. A barrier that rests on an extended curve is rough. Searching 61 defects again, with three times the random moves, found a lower state at 7 of their 183 stable charges (4%).", "definitions": "Q is the mass-weighted distance along the straight line from the higher charge's minimum (x = 0) to the lower's (x = 1). A charge's relaxation energy is its energy at the other's structure above its own minimum. Its phonon energy is from the cell's curvature along Q about that minimum, and its Huang–Rhys factor counts the phonons in its relaxation. A barrier on the curves is the least classical energy at which the two states meet, with the carrier at its band's edge. Tunnelling or a crossing off the line can make a real activation energy far lower, and a repulsive centre's field adds to it. Marcus's is (released − λ)²/4λ, for the mean relaxation energy λ, where the two are within twofold. A capture is inverted if it releases more than the final charge's relaxation energy. Light's energies are vertical ones, between the level and that band's edge. They're given where they lie in the gap and both charges keep the carrier on the defect, and don't show that it glows. A width is at half height, for a Gaussian. It takes one vibration along the line for all those in the cell, and so is narrower than they would give wherever soft and stiff ones both take part. A cross-section is for direct capture by many phonons alone, into one final structure, and is the coefficient over √(3kT/m), with the density-of-states mass. It leaves out capture through excited or hydrogen-like states, other vibrations, Auger capture and light, so a real one can be far larger. The carrier is taken to be in its band, though many oxides trap holes by themselves. A host's atom between the sites, with an empty site beside it, has sometimes just swung aside by about 1 Å, with its bonds whole. A small v is a vacancy.", "notes_with_values_in_HSE06_unless_they_name_another_method": ["Some of these results are doubtful; see the notes after them."], "band_gap_eV": {"HSE06": 0.79, "DD-r²SCAN": 0.7, "HISS": 1.06, "r²SCAN": 0.45}, "level_above_valence_band_eV": {"HSE06": 0.38, "DD-r²SCAN": 0.35, "HISS": 0.6, "r²SCAN": 0.25}, "distance_between_the_minima_u½Å": {"HSE06": 1.69, "DD-r²SCAN": 1.26, "HISS": 2.4, "r²SCAN": 2.5}, "longest_move_of_an_atom_Å": {"HSE06": 0.08, "DD-r²SCAN": 0.07, "HISS": 0.12, "r²SCAN": 0.13}, "states": [{"charge": -1, "net_spin_μB": 2, "structure_in_HSE06": "One Bi lies 0.59 Å from a 4-fold site of Ge, with 6 Ge at 2.75 to 3.30 Å. A 4-fold site of Ge is empty, 1.86 Å from the Bi.", "relaxation_energy_eV": {"HSE06": 0.05, "DD-r²SCAN": 0.03, "HISS": 0.11, "r²SCAN": 0.02}, "phonon_energy_meV": {"HSE06": 12, "DD-r²SCAN": 12, "HISS": 13, "r²SCAN": 5}, "Huang_Rhys_factor": {"HSE06": 3.8, "DD-r²SCAN": 2.4, "HISS": 8.5, "r²SCAN": 4.0}}, {"charge": -2, "net_spin_μB": 1, "structure_in_HSE06": "One Bi lies 0.62 Å from a 4-fold site of Ge, with 6 Ge at 2.75 to 3.23 Å. A 4-fold site of Ge is empty, 1.83 Å from the Bi.", "relaxation_energy_eV": {"HSE06": 0.06, "DD-r²SCAN": 0.04, "HISS": 0.12, "r²SCAN": 0.03}, "phonon_energy_meV": {"HSE06": 13, "DD-r²SCAN": 14, "HISS": 14, "r²SCAN": 6}, "Huang_Rhys_factor": {"HSE06": 4.4, "DD-r²SCAN": 2.7, "HISS": 8.6, "r²SCAN": 4.4}}], "electron_capture": {"reaction": "Bi_Ge–v_Ge(-1) + e⁻ → Bi_Ge–v_Ge(-2)", "centre": "repulsive", "energy_released_eV": {"HSE06": 0.42, "DD-r²SCAN": 0.35, "HISS": 0.47, "r²SCAN": 0.19}, "barrier_rests_on_an_extended_curve_in": "HSE06, DD-r²SCAN, HISS and r²SCAN", "barrier_on_the_curves_eV": {"HSE06": "0.5 to 1.2, by where the extension begins", "DD-r²SCAN": 0.61, "HISS": 0.3, "r²SCAN": 0.27}, "Marcus's_barrier_eV": {"HSE06": 0.62, "DD-r²SCAN": 0.75, "HISS": 0.28, "r²SCAN": 0.3}, "emitted_light_eV": {"HSE06": 0.36, "DD-r²SCAN": 0.32, "HISS": 0.35, "r²SCAN": 0.17}, "its_width_at_0_K_eV": {"HSE06": 0.07, "DD-r²SCAN": 0.06, "HISS": 0.08, "r²SCAN": 0.03}, "absorbed_light_that_frees_the_carrier_eV": {"HSE06": 0.46, "DD-r²SCAN": 0.38, "HISS": 0.57, "r²SCAN": 0.21}, "direct_multiphonon_cross_section_at_300_K_cm²": {"DD-r²SCAN": 4e-23, "HISS": 5.8e-20, "r²SCAN": 6.5e-19}, "its_range_among_the_hybrids_in_decades": 3.2, "in_HSE06": {"coupling_eV_per_u½Å": 0.0054, "coupling_taken_at": "Bi_Ge–v_Ge(-2)", "Sommerfeld_factor_at_300_K": 0.17}}, "hole_capture": {"reaction": "Bi_Ge–v_Ge(-2) + h⁺ → Bi_Ge–v_Ge(-1)", "centre": "attractive", "energy_released_eV": {"HSE06": 0.38, "DD-r²SCAN": 0.35, "HISS": 0.6, "r²SCAN": 0.25}, "barrier_rests_on_an_extended_curve_in": "HSE06, HISS and r²SCAN", "barrier_on_the_curves_eV": {"HSE06": 0.94, "DD-r²SCAN": "not found, as too few points count", "HISS": 0.76, "r²SCAN": 1.39}, "Marcus's_barrier_eV": {"HSE06": 0.49, "DD-r²SCAN": 0.74, "HISS": 0.53, "r²SCAN": 0.54}, "emitted_light_eV": {"HSE06": 0.33, "DD-r²SCAN": 0.32, "HISS": 0.49, "r²SCAN": 0.23}, "its_width_at_0_K_eV": {"HSE06": 0.05, "DD-r²SCAN": 0.04, "HISS": 0.08, "r²SCAN": 0.02}, "absorbed_light_that_frees_the_carrier_eV": {"HSE06": 0.43, "DD-r²SCAN": 0.39, "HISS": 0.71, "r²SCAN": 0.28}, "doubts_on_the_cross_section": "In HSE06 the capture releases over three times its relaxation energy, where one vibration gives far too little, and other routes usually take over. An attractive centre often captures much faster through its hydrogen-like states.", "direct_multiphonon_cross_section_at_300_K_cm²": {"HSE06": 6.3e-22, "HISS": 7.2e-22, "r²SCAN": 1.4e-24}, "its_range_among_the_hybrids_in_decades": 0.1, "in_HSE06": {"coupling_eV_per_u½Å": 0.028, "coupling_taken_at": "Bi_Ge–v_Ge(-1)", "Sommerfeld_factor_at_300_K": 5.9, "coefficient_at_300_K_cm³_per_s": 1.2e-14, "cross_section_cm²": {"150 K": "under 1e-24", "450 K": 4.7e-20}, "its_activation_energy_near_300_K_eV": 0.28}}, "agreement_between_methods": {"the_level_lies": {"in the gap's lower half": "HSE06 and DD-r²SCAN", "in the gap's upper half": "HISS and r²SCAN"}, "the_lower_barrier_on_the_curves_is": {"the electron's": "HISS and r²SCAN"}, "the_electron's_capture_is": {"inverted": "HSE06, DD-r²SCAN, HISS and r²SCAN"}, "the_hole's_capture_is": {"inverted": "HSE06, DD-r²SCAN, HISS and r²SCAN"}, "range_of_λ_among_the_hybrids_as_percent_of_its_mean": 118}, "atoms_in_HSE06": {"orbital_that_takes_the_carrier": "By Löwdin's projections at x = 0.5 and one k-point, which can make like atoms differ, it has 13% on Ge3 (mostly p) and 12% on Ge2 (mostly p), and 25% on the half of the atoms that is furthest from the defect.", "bonds_and_near_distances_that_change_most_Å_from_-1_to_-2": ["Ge1–Ge2 3.480 → 3.365", "Ge3–Bi1 3.305 → 3.206", "Ge2–Bi1 3.304 → 3.233", "Ge1–Bi1 3.303 → 3.234", "Ge2–Ge8 2.496 → 2.510", "Ge13–Ge10 2.468 → 2.454", "Ge9–Ge12 2.468 → 2.454", "Ge1–Ge7 2.496 → 2.510", "Ge3–Ge11 2.470 → 2.483"], "shortest_distances_between_a_vacancy's_neighbours_Å": ["Ge–Bi 3.30 → 3.21 (4.00 in the perfect crystal)", "Ge–Bi 3.30 → 3.23 (4.00 in the perfect crystal)", "Ge–Bi 3.30 → 3.23 (4.00 in the perfect crystal)", "Ge–Ge 3.48 → 3.36 (4.00 in the perfect crystal)", "Ge–Ge 3.48 → 3.42 (4.00 in the perfect crystal)", "Ge–Ge 3.49 → 3.42 (4.00 in the perfect crystal)"], "columns": "atom | place at x = 0, in Å from the defect's middle | move to x = 1, in Å | moments at x = 0 and 1, in μB", "nearest_atoms": ["Bi1 | 0.54 -0.54 -0.54 | -0.01 0.02 0.02 | 0.04 0.02", "Ge1 | 0.66 1.80 1.80 | -0.02 0.00 -0.06 | 0.21 0.13", "Ge2 | -1.80 1.80 -0.66 | 0.06 0.00 0.02 | 0.21 0.12", "Ge3 | -1.80 -0.67 1.80 | 0.05 0.02 -0.05 | 0.21 0.04", "Ge4 | -0.56 -2.32 -2.32 | 0.00 0.00 0.02 | 0.03 0.02", "Ge5 | 2.32 -2.32 0.56 | -0.02 0.00 0.00 | 0.03 0.02", "Ge6 | 2.32 0.56 -2.32 | -0.01 0.00 0.01 | 0.03 0.01", "Ge7 | 2.23 0.57 3.31 | -0.03 0.01 -0.02 | 0.05 0.04", "Ge8 | -3.31 0.57 -2.23 | 0.02 0.01 0.03 | 0.05 0.04", "Ge9 | -3.31 -2.23 0.57 | 0.00 -0.01 0.04 | 0.05 0.01", "Ge10 | -0.57 -2.23 3.31 | -0.04 -0.01 0.00 | 0.05 0.01", "Ge11 | -3.33 0.52 3.33 | 0.02 -0.04 -0.02 | 0.03 0.00", "Ge12 | -4.75 -3.68 1.94 | -0.01 -0.01 0.00 | 0.03 0.01", "Ge13 | -1.94 -3.68 4.75 | 0.00 -0.01 0.01 | 0.03 0.01"]}, "curves_in_HSE06": {"columns": "x | Q in u½Å | the cell's energy in eV above its own minimum, of Bi_Ge–v_Ge(-1) | of Bi_Ge–v_Ge(-2). Brackets mark a point that the curve leaves out, as one charge's electrons are changing their state there or before it, and a dash one that wasn't obtained.", "points": ["-6.91 | -11.66 | 2.578 | –", "-5.06 | -8.55 | 1.396 | (1.847)", "-3.35 | -5.66 | 0.607 | (0.933)", "-1.70 | -2.87 | 0.152 | (0.363)", "0.00 | 0.00 | 0.000 | 0.059", "0.25 | 0.42 | 0.003 | 0.034", "0.50 | 0.84 | 0.012 | 0.015", "0.75 | 1.27 | 0.026 | 0.004", "1.00 | 1.69 | 0.046 | 0.000", "2.52 | 4.25 | (0.295) | 0.152", "3.98 | 6.72 | (0.802) | 0.621", "5.39 | 9.11 | – | 1.421", "6.81 | 11.49 | – | 2.628"]}, "host_crystal": {"primitive_cell_Å": ["0.0000 2.8289 -2.8289", "-2.8285 -2.8288 0.0000", "0.0000 2.8289 2.8289"], "supercell_matrix": [[3, 6, 3], [3, 0, 3], [3, 0, -3]], "nearest_image_Å": 17, "means_over_directions_in_HSE06": {"optical_permittivity": 15.36, "static_permittivity": 15.4}, "masses_of_one_band_and_valley_in_HSE06": {"electron": {"density_of_states": 0.21, "harmonic_mean": 0.12}, "hole": {"density_of_states": 0.39, "harmonic_mean": 0.077}}}, "notes_on_the_results": {"notes_with_values_in_HSE06_unless_they_name_another_method": ["Bi_Ge–v_Ge(-1) has parallel spins that are shared among several atoms, which a hybrid's single determinant may favour too much.", "In the search for starts Bi_Ge–v_Ge(-1) had another spin within 0.1 eV, so its spin is undecided.", "In HSE06 the range of the electron's barrier includes an extension from a point at which two orbitals seem to mix, which tends to be too high.", "In HSE06, DD-r²SCAN and r²SCAN the carrier's orbital reaches across much of the cell, so its values may depend on the cell's size."]}, "run_times": ["HSE06 relaxation and search for lower electronic states in our DFT code, 3 runs (215 atoms): 42 to 49 s each on one H200.", "HSE06 in our DFT code: both charges' relaxations, the points of both curves, and the searches for lower electronic states (215 atoms): 583 s on one H200.", "HSE06 relaxation of the perfect supercell, and band edges in the primitive cell, in our DFT code (216 atoms): 15 s on one H100.", "HSE06 electron–phonon couplings with the band edges in our DFT code (215 atoms): 319 s on one H200.", "DD-r²SCAN in our DFT code: both charges' relaxations, the points of both curves, and the searches for lower electronic states (215 atoms): 701 s on one H200.", "DD-r²SCAN relaxation of the perfect supercell, and band edges in the primitive cell, in our DFT code (216 atoms): 21 s on one H200.", "HISS in our DFT code: both charges' relaxations, the points of both curves, and the searches for lower electronic states (215 atoms): 545 s on one H200.", "HISS relaxation of the perfect supercell, and band edges in the primitive cell, in our DFT code (216 atoms): 36 s on one H200.", "r²SCAN in our DFT code: both charges' relaxations, the points of both curves, and the searches for lower electronic states (215 atoms): 5,871 s on 32 vCPUs (AMD EPYC).", "r²SCAN relaxation of the perfect supercell, and band edges in the primitive cell, in our DFT code (216 atoms): 46 s on 32 vCPUs (AMD EPYC)."]}